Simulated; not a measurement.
{"formula": "TbErO2(O2)", "space_group": "Cm", "property": "refractive index and optical absorption", "method": {"name": "r²SCAN by independent particles, moved to HSE06's gap, without excitons, local fields, phonons or spin–orbit coupling", "program": "our DFT code", "known_error": "We have no test with 4f electrons held in the core, and in our tests on 54 other crystals with direct gaps over 1.2 eV, it missed the refractive index measured below the gap by 3% on average."}, "notes": ["Coordinates of k are in the reciprocal axes of the conventional cell.", "The remaining notes are on the crystal's structure and ground state.", "Tb and Er are calculated as trivalent, with their 4f electrons held in the core, so those moments and levels are left out. Their PAW files are pslibrary's, regenerated with an added f projector that was set by agreement with VASP.", "Tb's filled 4f level can really lie above the anions' bands, and narrow the gap greatly.", "The gap in r²SCAN is usually too narrow, unless a real 4f level lies inside it."], "values": {"refractive_index_at_long_wavelengths": 1.91, "electronic_permittivity": 3.66, "refractive_index_at_589_nm": 1.94, "refractive_index_at_589_nm_by_polarisation": {"along b": 1.89, "at 37° from c": 1.89, "at 30° from a": 2.04}, "birefringence_at_long_wavelengths": 0.143, "birefringence_at_589_nm": 0.153, "abbe_number": 50, "onset_of_direct_absorption_at_1_per_μm_eV": 5.99, "onset_above_band_gap_eV": 0.27, "onset_of_direct_absorption_at_10_per_μm_eV": 6.11, "direct_absorption_at_589_nm_per_μm": 0, "efficiency_of_an_ideal_solar_cell_0.5_μm_thick_by_direct_absorption_percent": 0.0}, "structure": {"cell": {"a": 6.636, "b": 3.75, "c": 6.166, "beta": 97.12}, "sites": [["Tb", "2a", 0, 0, 0], ["Er", "2a", 0.3782, 0, 0.459], ["O", "2a", 0.0421, 0, 0.3788], ["O", "2a", 0.3379, 0, 0.0889], ["O", "2a", 0.6015, 0, 0.7866], ["O", "2a", 0.7792, 0, 0.6638]], "relaxed_in": "r²SCAN", "starting_structure": "a calculated one from the Open Quantum Materials Database"}, "ground_state": {"method": "r²SCAN", "program": "our DFT code", "energy_above_hull_meV_per_atom": 5, "magnetic_order_without_4f_moments": "none"}, "notes_on_the_results": {"notes": ["Every transition is moved up by 1.32 eV, which makes the least direct gap 5.97 eV, as in HSE06. The band gap in HSE06 is 5.72 eV, and without phonons nothing is absorbed between the two.", "The transition across r²SCAN's least direct gap, at a point near k = (0.93, 0, 0.24), is weak: its Kane energy 2|p|²/m is 0.08 eV, as a mean over polarisations. The first transition at that point whose mean Kane energy is 1 eV or more lies 1.69 eV higher.", "Some polarisation reaches 1 per μm at 5.97 eV, and at 6.06 eV all of them do, a spread of 0.09 eV. The first polarisation lies at 6° from c and the last nearly perpendicular to the bc plane, 80° apart.", "Up to 13 eV, the mean ε₂, smoothed by 0.1 eV, has peaks of 2.1 at 7.0 eV, 2.8 at 7.7 eV, 5.1 at 10.0 eV and 9.6 at 12.0 eV.", "Local fields, which are strong in a molecule or a molecular ion, would lower the index most along its bonds, and can halve the birefringence. The 4f electrons of Tb and Er are held in the core, so every transition from or to them is missing, and the real crystal can absorb light below these onsets.", "The onsets share the error of HSE06's gap. In our tests on crystals other than halides to which it gave 4 to 6 eV, HSE06 missed 14 measured band gaps by 0.4 eV on average, nearly always too narrow, and 28 edges of absorption by as much, either way."]}, "run_times": {"this_property": ["Our DFT code, HSE06 single point with band energies (6 atoms, 75 k-points, bands at 10 k-points): 51 s on 16 vCPUs (Intel Xeon).", "Our DFT code, r²SCAN single point with independent-particle optics (6 atoms, 240 k-points, 51 bands, k·p interpolation between the k-points): 44 s on 4 vCPUs (Intel Xeon).", "Our DFT code, r²SCAN single point with independent-particle optics (6 atoms, 240 k-points, 1 k-point for the optics, 22 empty bands): 29 s on 4 vCPUs (Intel Xeon).", "Together these used 18 vCPU-minutes."]}}